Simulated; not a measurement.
{"formula": "Sr2Bi2O5", "space_group": "Pnma", "property": "relaxed structure and ground state", "method": {"name": "PBEsol", "program": "VASP 6.6.1", "in_general": "The crystal is relaxed with density functional theory in VASP, a plane-wave PAW code, using PBEsol, a GGA functional, with spin. DFT starts from a learned potential's guess (PET-MAD or PET-OMat) where that lies near the starting structure, and from the starting structure too where the guess goes far. A few collinear magnetic orders are tried wherever a moment survives, and the relaxation keeps the starting symmetry unless such an order lowers it. All this is at 0 K, for perfectly ordered crystals, without zero-point energy, spin–orbit coupling, a Hubbard U or long-range dispersion forces. VASP gives the energies, forces and stresses, and our own optimiser moves the atoms and the cell, with the stress corrected for the finite cutoff.", "caveats": ["Spin–orbit coupling, which is left out, may narrow this gap. In our tests on 266 insulators with bismuth, pooled over methods from PBE and r²SCAN to hybrids and G₀W₀, it took 0.45 eV off the gap in the median, and up to 1.7.", "It has also been described in Cmcm. This is the ordered structure in its subgroup Pnma."]}, "values": {"volume_Å3_per_atom": 18.58, "density_g_per_cm3": 6.69, "formation_energy_eV_per_atom": -2.009, "band_gap_eV": 2.23, "least_direct_gap_eV": 2.27, "magnetic_order": "none"}, "structure": {"cell": {"a": 14.269, "b": 6.148, "c": 7.624}, "sites": [["Sr", "4c", 0.0523, 0.25, 0.1234], ["Sr", "4c", 0.0657, 0.25, 0.6265], ["Bi", "4c", 0.3075, 0.25, 0.3671], ["Bi", "4c", 0.3149, 0.25, 0.8845], ["O", "4c", 0.2546, 0.25, 0.6277], ["O", "8d", 0.0864, 0.5078, 0.3674], ["O", "8d", 0.0929, 0.5089, 0.8819]], "relaxed_in": "PBEsol", "starting_structure": "a calculated one from the Materials Project", "before_relaxation": {"space_group": "Pnma", "cell": {"a": 14.326, "b": 6.208, "c": 7.675}, "sites": [["Sr", "4c", 0.0527, 0.25, 0.123], ["Sr", "4c", 0.0654, 0.25, 0.6266], ["Bi", "4c", 0.3068, 0.25, 0.3675], ["Bi", "4c", 0.314, 0.25, 0.884], ["O", "4c", 0.2551, 0.25, 0.6278], ["O", "8d", 0.0874, 0.5091, 0.3671], ["O", "8d", 0.0938, 0.5101, 0.882]]}}, "notes_on_the_results": {"notes": ["Relaxed Sr₂Bi₂O₅: space group Pnma, 36 atoms in the primitive cell, 18.58 Å³ per atom, 6.69 g/cm³", "Neighbours: Sr1 has 6 O (2 at 2.49, 2 at 2.50 and 2 at 2.55 Å) [distorted SrO₆ trigonal prism]. Sr2 has 7 O at 2.54 to 2.70 Å. Bi1 and Bi2 have 3 O at 2.05 to 2.14 Å [BiO₃ trigonal pyramid]. O1 has 2 Bi at 2.13 and 2.14 Å (135° apart) and 1 Sr at 2.70 Å. O2 and O3 have 1 Bi at 2.05 to 2.06 Å and 3 Sr at 2.49 to 2.63 Å. The shortest Sr–Bi distance is 3.49 Å, Bi–Bi 3.54 Å and Sr–Sr 3.79 Å.", "Formation energy: −2.009 eV per atom, from fcc Sr (space group Fm-3m), rhombohedral Bi (space group R-3m) and O₂ molecules.", "Magnetism: no moments survive from a start with parallel spins.", "Band gap (PBEsol): 2.23 eV, indirect, from Γ to a point near k = (0, 0.27, 0). At their nearest, the two edges' k-points lie 0.28 Å⁻¹ apart. The least direct gap is 2.27 eV, at a point near k = (0, 0.2, 0). Spin–orbit coupling, which is left out, may narrow this gap. In our tests on 266 insulators with bismuth, pooled over methods from PBE and r²SCAN to hybrids and G₀W₀, it took 0.45 eV off the gap in the median, and up to 1.7. Here k is in the reciprocal axes of the conventional cell."]}, "run_times": {"this_calculation": ["The learned potential PET-MAD, first guess at the structure, which DFT may not use (36 atoms): 17 s on 4 vCPUs (Intel Xeon).", "VASP, PBEsol single point, 2 runs (36 atoms): 4.6 min (36 k-points) and 13 min (8 k-points, spin-polarised, light settings) on 32 vCPUs (AMD EPYC).", "The learned potential PET-OMat, finite-difference Hessian to precondition DFT's relaxation (36 atoms): 13 s on 4 vCPUs (AMD EPYC).", "VASP, PBEsol relaxation (36 atoms, 8 k-points, 4 steps): 7.7 min on 32 vCPUs (AMD EPYC).", "VASP, PBEsol single point with band energies (36 atoms, 18 k-points, bands at 56 k-points): 23 min on 32 vCPUs (AMD EPYC).", "Together these used 26 vCPU-hours."]}}